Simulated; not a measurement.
{"formula": "Cs3Au2Br11", "space_group": "P2_1/c", "property": "Mössbauer parameters", "of": {"nucleus": "197Au"}, "method": {"name": "r²SCAN+rVV10", "program": "dft", "known_error": "Those of linear gold(I) were 11 to 38% too small, and those of square-planar gold(III) up to 1.9 mm/s off, most of all where the measured one is near zero."}, "notes": ["Spin–orbit coupling is left out, which can move the gradients at and beside Au. In our tests it moved some heavy elements' by next to nothing, and Bi's in Bi₂Se₃ by over half.", "Where the asymmetry is near 1, the signs and Vzz's axis say little.", "The remaining notes are on the crystal's structure and ground state.", "In our tests on compounds of Rh, Ir, Pd, Pt or Au with oxygen or a halogen, the gap in r²SCAN+rVV10 was typically 30 to 50% narrower than HSE06's, which may itself be too wide."], "structure": {"cell": {"a": 7.619, "b": 15.899, "c": 18.333, "beta": 93.95}, "sites": [["Cs", "4e", 0.2381, 0.0186, 0.4024], ["Cs", "4e", 0.2557, 0.1335, 0.9257], ["Cs", "4e", 0.2544, 0.7292, 0.3267], ["Au", "4e", 0.2443, 0.5027, 0.6706], ["Au", "4e", 0.2619, 0.688, 0.0682], ["Br", "4e", 0.0131, 0.5637, 0.7405], ["Br", "4e", 0.018, 0.0665, 0.0899], ["Br", "4e", 0.0241, 0.7025, 0.1505], ["Br", "4e", 0.069, 0.1712, 0.5677], ["Br", "4e", 0.2381, 0.2364, 0.6812], ["Br", "4e", 0.2559, 0.6601, 0.5436], ["Br", "4e", 0.262, 0.5365, 0.0926], ["Br", "4e", 0.4016, 0.1941, 0.2924], ["Br", "4e", 0.471, 0.5744, 0.7492], ["Br", "4e", 0.4741, 0.0571, 0.0982], ["Br", "4e", 0.5002, 0.6715, 0.9858]], "relaxed_in": "r²SCAN+rVV10", "starting_structure": "a measured one from the Crystallography Open Database"}, "values": {"sites": {"Au1": {"isomer_shift_mm_per_s": null, "quadrupole_splitting_mm_per_s": 0.25, "Vzz_1e21_V_per_m2": 2.13, "asymmetry": 0.85, "Vzz_axis": "at 87° to its shortest bond (to Br)"}, "Au2": {"isomer_shift_mm_per_s": null, "quadrupole_splitting_mm_per_s": 0.32, "Vzz_1e21_V_per_m2": 2.97, "asymmetry": 0.24, "Vzz_axis": "at 86° to its shortest bond (to Br)"}}}, "ground_state": {"method": "r²SCAN+rVV10", "program": "dft", "energy_above_hull_meV_per_atom": 0, "magnetic_order": "none"}, "notes_on_the_results": {"notes": ["The parameters are for atoms at rest. Velocities are for the γ ray of 77.3 keV. The splitting has the sign of eQVzz, for the ground level's tabulated quadrupole moment Q of +547 mb (Stone, IAEA, INDC(NDS)-0833, 2021). A site's number counts its element's sites in the structure's order.", "At Au1 the isomer shift comes out as +0.51 mm/s.", "At Au2 the isomer shift comes out as +0.52 mm/s.", "By Löwdin's projections in the DFT code, Au1's d orbitals hold 9.36 electrons, and dxy + dx²−y² − (dxz + dyz)/2 − dz² is −0.50, with z along the axis of Vzz; Au2's d orbitals hold 9.36 electrons, and dxy + dx²−y² − (dxz + dyz)/2 − dz² is −0.48, with z along the axis of Vzz. These counts move charge from anions to cations, so they compare only between sites with like neighbours, and to about 0.03 electron. A positive imbalance makes Vzz more positive, but uneven p orbitals, which aren't counted, often outweigh it.", "The isomer shift is against a source in Pt, from the density at the nucleus by a straight line that is fitted to the measured shifts of 12 sites. It misses those by nearly a fifth of their range, so the shift isn't given as a value."]}, "run_times": {"this_property": ["r²SCAN+rVV10 single point with electric field gradients (64 atoms, 20 k-points): 72 s on 16 vCPUs (Intel Xeon).", "r²SCAN+rVV10 single point (64 atoms, 20 k-points): 2.6 min on 16 vCPUs (Intel Xeon).", "Together these used 61 vCPU-minutes."]}}